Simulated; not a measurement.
{"material": "amorphous Ta₅₃Zr₂₆Ti₁₆Ge₅ oxide", "family": "optical oxide films and glasses", "design": {"base": "Ta", "second": "Zr", "second_percent": 26, "third": "Ge", "third_percent": 5, "fourth": "Ti", "fourth_percent": 16}, "nominal_atomic_percent": {"Ge": 1.53, "O": 69.37, "Ta": 16.23, "Ti": 4.9, "Zr": 7.96}, "method": "One cell of this glass, which learned potentials quenched from the melt and DFT then relaxed. One cell's values scatter about the glass's. Springs kept the hot anions from pairing. So fast a quench leaves more disorder than a real glass has, and the composition may really crystallise or unmix. VASP then calculated the cells in r²SCAN+rVV10 at one k-point, without spin. A cell counts as relaxed if no force is over 0.15 eV/Å. A learned potential proposes how the ions follow a strain or a field, and directions in which it slides are pinned. That can leave one cell's modulus a fifth too high. The moduli are Voigt's averages, an upper bound. Neighbours are counted within 1.32 times the cation's usual distance to its three nearest anions, and their means are over the cations. The mean bond length averages each kind of bond's median. The formation energy is from the elements' crystals and molecules, whose runs had their own cutoff and k-meshes, with no correction. The electrons' responses are plain r²SCAN's. The spectrum is of independent electrons on a finer mesh, with the empty bands raised by HSE06's shift. Tauc's line is fitted where α is 30,000 to 200,000 per cm, and no gap is given where it ends well below the cells' lowest transitions. The index is at 633 nm, from ε∞ in a finite field, with that spectrum's dispersion.", "check_against_measurements": {"summary": "Against measurements on dense films and bulk glasses of oxides and oxynitrides, this method's mean error, and its root-mean-square error in a change, were: density 1% low and 5% (45 cases); Young's modulus 18% low and 21% (29 cases); index 1% high and 3% (34 cases); dielectric constant κ 3% low and 37% (76 cases); Tauc gap 13% low and 23% (31 cases, and 1 with no value). Over amorphous materials of all sorts, they were 1% high and 2% for 50 bond lengths, and 1% high and 13% for 53 coordination numbers. No formation energy or thermal conductivity was compared.", "properties": {"density": {"bar": "met", "least_change_taken_as_resolved": "12%"}, "Young's modulus": {"bar": "missed, with an error in a change of 21% (23% among films), against a bar of 11% and 64% for predicting no change", "least_change_taken_as_resolved": "26%"}, "refractive index": {"bar": "missed, with an error in a change of 4.1% among films, against a bar of 3.5% and 19% for predicting no change", "least_change_taken_as_resolved": "7%"}, "dielectric constant κ": {"bar": "missed, with an error in a change of 37% (45% among films), against a bar of 15% and 90% for predicting no change", "least_change_taken_as_resolved": "57%"}, "Tauc gap": {"bar": "missed, with an error in a change of 23%, against a bar of 9% and 39% for predicting no change", "least_change_taken_as_resolved": "26%"}, "mean bond length": {"bar": "missed, with an error in a change of 2.7% among films, against a bar of 2% and 22% for predicting no change", "least_change_taken_as_resolved": "4%"}, "mean coordination number": {"bar": "missed, with an error in a change of 13% (15% among films), against a bar of 10% and 69% for predicting no change", "least_change_taken_as_resolved": "17%"}}}, "atoms_in_the_cell": {"Ge": 1, "O": 68, "Ta": 16, "Ti": 5, "Zr": 8}, "density_g_per_cm3": 6.526, "youngs_modulus_gpa": 78.946, "mean_coordination": 5.7, "mean_bond_length_angstrom": 2.005, "formation_energy_ev_per_atom": -3.176, "static_dielectric_constant": 18.985, "refractive_index": 2.147, "tauc_gap_ev": 4.583, "bulk_modulus_gpa": 81.526, "shear_modulus_gpa": 29.488, "electronic_dielectric_constant": 4.426, "hse06_gap_between_levels_at_gamma_ev": 4.694, "failures": [], "structure_from_the_learned_potential": {"cubic_cell_side_angstrom": 10.877, "positions_angstrom": {"Ge": [[2.143, 1.931, 9.773]], "O": [[0.472, 5.148, 0.902], [8.518, 8.944, 8.236], [10.163, 2.427, 9.347], [0.423, 10.072, 1.924], [6.524, 6.558, 6.354], [10.763, 5.684, 9.221], [7.702, 4.816, 4.523], [3.845, 2.178, 10.169], [6.612, 9.467, 6.775], [10.119, 7.387, 2.504], [1.399, 3.525, 7.074], [6.274, 10.545, 3.374], [1.44, 0.798, 0.055], [5.31, 8.486, 4.655], [9.743, 4.106, 6.61], [2.604, 9.268, 9.301], [7.434, 7.384, 2.69], [9.004, 9.764, 2.93], [4.757, 3.586, 2.633], [7.923, 1.688, 0.28], [0.396, 1.312, 5.554], [1.796, 0.133, 3.73], [5.953, 5.232, 0.518], [1.507, 3.53, 9.997], [8.018, 5.291, 1.726], [8.607, 10.322, 0.706], [9.354, 10.063, 5.649], [3.376, 9.872, 1.626], [2.298, 5.009, 3.785], [2.992, 4.639, 1.078], [4.64, 7.841, 7.751], [6.061, 3.022, 10.467], [5.554, 1.746, 7.965], [4.172, 4.872, 9.095], [0.531, 8.696, 4.508], [3.782, 5.317, 6.308], [5.095, 10.01, 9.651], [4.216, 0.298, 5.336], [3.206, 1.653, 2.089], [5.933, 0.248, 1.018], [8.536, 1.801, 6.996], [3.28, 7.013, 10.604], [1.655, 1.244, 8.251], [2.075, 7.248, 2.437], [8.5, 6.445, 8.002], [1.049, 2.74, 2.54], [0.455, 7.691, 0.158], [9.49, 1.395, 3.265], [5.767, 2.897, 5.065], [9.104, 6.76, 5.187], [1.982, 10.254, 6.47], [7.617, 0.369, 8.956], [3.046, 7.563, 5.08], [9.652, 3.25, 1.045], [0.328, 8.214, 7.83], [2.761, 2.759, 4.805], [6.16, 7.452, 9.863], [10.092, 4.722, 3.473], [7.295, 2.812, 2.499], [0.959, 5.917, 5.672], [5.579, 8.239, 1.29], [5.31, 5.683, 4.013], [7.102, 4.115, 7.149], [10.397, 9.656, 10.123], [10.115, 0.209, 7.991], [8.603, 7.623, 0.151], [8.554, 4.437, 10.074], [7.021, 0.629, 5.69]], "Ta": [[2.356, 0.807, 5.341], [8.293, 10.577, 7.038], [8.863, 6.249, 3.385], [1.475, 7.158, 4.307], [8.415, 5.345, 6.398], [4.426, 4.138, 10.621], [1.78, 6.524, 0.792], [4.214, 8.342, 9.48], [2.232, 4.491, 5.762], [10.583, 4.199, 10.289], [4.874, 6.748, 5.397], [7.619, 3.679, 0.601], [2.897, 3.481, 2.728], [6.669, 2.373, 6.664], [9.938, 8.949, 1.243], [6.957, 6.923, 0.872]], "Ti": [[10.217, 3.078, 2.754], [5.721, 10.183, 5.175], [5.152, 9.817, 1.982], [2.113, 0.271, 1.722], [6.247, 3.917, 3.698]], "Zr": [[7.802, 0.613, 2.231], [9.966, 7.589, 9.148], [5.908, 0.971, 9.905], [6.854, 7.771, 7.968], [10.618, 2.291, 7.27], [9.342, 0.578, 9.963], [1.095, 9.967, 8.249], [10.517, 10.506, 4.072]]}}, "structure_relaxed_by_dft": {"cubic_cell_side_angstrom": 10.853, "positions_angstrom": {"Ge": [[2.138, 1.92, 9.736]], "O": [[0.437, 5.135, 0.93], [8.505, 8.924, 8.215], [10.17, 2.425, 9.322], [0.427, 10.067, 1.924], [6.533, 6.559, 6.322], [10.769, 5.673, 9.211], [7.683, 4.814, 4.514], [3.839, 2.149, 10.158], [6.603, 9.445, 6.746], [10.114, 7.373, 2.517], [1.405, 3.503, 7.075], [6.251, 10.524, 3.356], [1.414, 0.804, 0.05], [5.279, 8.477, 4.634], [9.729, 4.088, 6.581], [2.607, 9.258, 9.289], [7.396, 7.371, 2.69], [8.979, 9.739, 2.921], [4.754, 3.596, 2.575], [7.896, 1.681, 0.267], [0.396, 1.313, 5.534], [1.816, 0.135, 3.732], [5.939, 5.192, 0.55], [1.537, 3.531, 9.993], [8.025, 5.296, 1.709], [8.587, 10.298, 0.692], [9.337, 10.045, 5.628], [3.344, 9.846, 1.587], [2.248, 4.997, 3.797], [2.967, 4.654, 1.109], [4.63, 7.807, 7.72], [6.036, 3.01, 10.45], [5.528, 1.745, 7.944], [4.174, 4.865, 9.093], [0.528, 8.692, 4.497], [3.786, 5.315, 6.327], [5.126, 9.961, 9.611], [4.221, 0.318, 5.34], [3.232, 1.641, 2.107], [5.914, 0.245, 1.016], [8.511, 1.807, 6.975], [3.265, 6.999, 10.581], [1.681, 1.228, 8.2], [2.085, 7.23, 2.444], [8.491, 6.428, 7.994], [1.058, 2.715, 2.496], [0.441, 7.67, 0.185], [9.471, 1.395, 3.245], [5.729, 2.919, 5.042], [9.109, 6.753, 5.183], [1.973, 10.199, 6.437], [7.615, 0.372, 8.928], [3.021, 7.55, 5.073], [9.629, 3.218, 1.034], [0.332, 8.184, 7.807], [2.768, 2.765, 4.781], [6.147, 7.392, 9.84], [10.071, 4.709, 3.466], [7.286, 2.815, 2.491], [0.955, 5.917, 5.713], [5.545, 8.229, 1.259], [5.273, 5.679, 4.015], [7.08, 4.117, 7.141], [10.384, 9.625, 10.097], [10.093, 0.211, 7.973], [8.585, 7.614, 0.162], [8.542, 4.416, 10.042], [7.006, 0.643, 5.662]], "Ta": [[2.359, 0.808, 5.357], [8.279, 10.558, 7.018], [8.839, 6.246, 3.377], [1.442, 7.134, 4.303], [8.405, 5.344, 6.384], [4.389, 4.109, 10.621], [1.787, 6.486, 0.807], [4.208, 8.311, 9.459], [2.229, 4.498, 5.776], [10.57, 4.187, 10.278], [4.849, 6.752, 5.41], [7.59, 3.674, 0.601], [2.891, 3.459, 2.759], [6.641, 2.378, 6.642], [9.927, 8.93, 1.236], [6.933, 6.905, 0.86]], "Ti": [[10.201, 3.072, 2.742], [5.713, 10.165, 5.16], [5.116, 9.799, 1.973], [2.102, 0.287, 1.72], [6.218, 3.936, 3.678]], "Zr": [[7.778, 0.607, 2.222], [9.958, 7.569, 9.14], [5.911, 0.963, 9.878], [6.848, 7.756, 7.952], [10.584, 2.286, 7.24], [9.338, 0.587, 9.95], [1.098, 9.935, 8.222], [10.506, 10.495, 4.058]]}}, "run_times": ["melt and quench on the learned potential PET-MAD-S 1.6 (with VASP's single points, to correct its pressure), 6 runs (98 to 101 atoms): 5,844 to 7,824 s each on 4 vCPUs (AMD EPYC).", "r²SCAN+rVV10 relaxation in VASP, 6 runs (98 to 101 atoms): 1,002 to 2,825 s each on 16 vCPUs (AMD EPYC).", "r²SCAN response to a field in VASP, 4 runs (98 to 101 atoms): 1,620 to 2,477 s each on 16 vCPUs (AMD EPYC, Intel Xeon).", "r²SCAN+rVV10 force constants in VASP, 4 runs (98 to 101 atoms): 1,260 to 1,845 s each on 16 vCPUs (AMD EPYC).", "r²SCAN+rVV10 elastic constants in VASP, 6 runs (98 to 101 atoms): 1,704 to 2,985 s each on 16 vCPUs (AMD EPYC, Intel Xeon).", "HSE06 levels in VASP, 4 runs (98 to 101 atoms): 235 to 697 s each on 16 vCPUs (AMD EPYC).", "r²SCAN optical spectrum in VASP, 4 runs (98 to 101 atoms): 918 to 1,301 s each on 16 vCPUs (AMD EPYC)."]}